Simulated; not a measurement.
{"formula": "Ce2PH4", "space_group": "R-3m", "property": "orbital make-up of the electronic states", "method": {"name": "r²SCAN, with Löwdin's projections of the states", "program": "our DFT code", "known_error": "In our tests on 61 crystals, our DFT code and VASP agreed within 0.05 eV on a centre and 1 point on a share nine times in ten, but another choice of orbitals often changes a share by 10 to 60% of itself, and typically moves a centre by 0.1 eV, or by 0.3 for an early metal's d and 0.7 for a metal's p."}, "notes": ["Our DFT code projects the states on free atoms' orbitals, made orthogonal by Löwdin's method, and our own script averages over energy, so counts and shares are approximate.", "A shell's centre is the mean energy of the middle 80% of its filled states, over all its element's atoms, and its marks are the means around their 10% and 90% points. Its count includes its share of the bonds, so a formally empty shell has one too.", "Energies are from the Fermi level, and states are counted down to −12 eV, or −17 for Ce 5d and P 3p. A shell may have gaps between its marks, so its centre is a mean and needn't be a level. Weight in a distant band can pull a mark far out, and the centre too.", "Densities of states are of both spins, and are converged to about 5%, except beside narrow peaks and in dips. Those at the Fermi level are averaged over about 0.1 eV, so beside a steep edge they take in its tail.", "Most metals' empty p shells aren't projected on, so their neighbours' counts and shares take in part of that weight.", "The d shell of Ce is wide enough to take in part of the neighbours' states, so its weight in the filled states and at the Fermi level can be too high.", "These states are calculated without spin–orbit coupling, which would split Ce 4f.", "The remaining notes are on the crystal's structure and ground state.", "r²SCAN leaves the 4f electron of trivalent Ce at the Fermi level, which can make an insulator a metal. A partly filled 4f shell has several states in r²SCAN, and a calculation can end in one that is up to 0.1 eV per atom above the lowest.", "r²SCAN can give a metal moments that are too large, or that the real one lacks, and can choose the wrong order."], "caution": "The crystal's structure or ground state is in some doubt; see the notes after the results.", "structure": {"cell": {"a": 3.908, "c": 21.22}, "sites": [["Ce", "6c", 0, 0, 0.2475], ["P", "3a", 0, 0, 0], ["H", "6c", 0, 0, 0.1351], ["H", "6c", 0, 0, 0.4323]], "relaxed_in": "r²SCAN", "starting_structure": "a calculated one from the Alexandria database"}, "values": {"filled_shells": {"Ce 5d": {"electrons_per_atom": 2.2, "centre_eV": null, "lower_mark_eV": null, "upper_mark_eV": -1.4}, "Ce 4f": {"electrons_per_atom": 1.0, "centre_eV": -0.8, "lower_mark_eV": -2.7, "upper_mark_eV": 0.0}, "P 3p": {"electrons_per_atom": 3.6, "centre_eV": -1.77, "lower_mark_eV": -3.2, "upper_mark_eV": -1.2}, "H 1s": {"electrons_per_atom": 1.1, "centre_eV": -3.47, "lower_mark_eV": -4.8, "upper_mark_eV": -2.0}}, "states_at_the_fermi_level_per_eV_per_atom": 0.66, "mean_states_per_eV_per_atom_in_ranges_from_the_fermi_level": {"−1.5 to 0 eV": 0.37, "−0.3 to 0 eV": 0.47, "0 to 0.3 eV": 0.48, "0 to 1.5 eV": 2.34}, "shares_at_the_fermi_level_percent": {"Ce 4f": 95, "Ce 5d": 3, "P 3p": 2}, "states_at_the_fermi_level_per_eV_per_atom_of_its_element": {"Ce 5d": 0.059, "Ce 4f": 2.19, "P 3p": 0.076, "H 1s": 0.005}}, "ground_state": {"method": "r²SCAN", "program": "our DFT code", "energy_above_hull_meV_per_atom": 32, "magnetic_order": "antiferromagnetic", "kind_of_order_is_decided_in_this_method": false}, "notes_on_the_results": {"notes": ["Part of Ce 5d lies far down, among the s bands, which pull its lower mark down to −6.2 eV, and can pull its centre too, which comes out at −3.04 eV, so neither is given as a value.", "Within 1.5 eV of the Fermi level the density of states, per eV and atom and averaged over about 0.1 eV, is highest (5.05) at +1.15 eV. It stays above half of that from +0.83 to +1.33 eV. Unaveraged, it is under 0.002, as in a gap or a very light band, from about −0.85 to −0.15 eV.", "The remaining notes are on the crystal's structure and ground state.", "The magnetic order is undecided, since the lowest states are too close to rank with confidence."]}, "run_times": {"this_property": ["Our DFT code, r²SCAN single point with density of states (28 atoms, 150 k-points, 10×10×10 k-mesh for the density of states, spin-polarised): 3.9 min on 16 vCPUs (Intel Xeon)."]}}